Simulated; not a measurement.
{"property": "capture of carriers at a defect's level", "host": "anatase TiO₂", "formula": "TiO2", "space_group": "I4_1/amd", "defect": "Cu on a site of Ti", "symbol": "Cu_Ti", "level": "(+1/0)", "series": ["Capture at the levels of Cu_Ti in anatase TiO₂", "Capture at the (+1/0) level of Cu_Ti in anatase TiO₂, alone and with a neighbouring defect", "Capture at the (+1/0) level of defects on a site of Ti in anatase TiO₂", "Capture at the (+1/0) level of Cu on a cation's site, in several hosts"], "method": "Every value is calculated by DFT, and not measured, in our plane-wave PAW DFT code. Each is under its method's name: the screened hybrid HSE06; DD-r²SCAN, which is r²SCAN with a share of 1/ε∞ = 0.166 of unscreened exact exchange; the middle-range hybrid HISS; or plain r²SCAN, whose gap is too narrow. The cell has 162 sites, on r²SCAN's lattice, with one mean-value k-point and smooth cutoffs centred on 510 eV (HSE06 and HISS) and 540 eV (DD-r²SCAN and r²SCAN). Each charge's start came from a search of many sites, shapes and spins in r²SCAN and HSE06. HSE06 relaxed those starts. To find two states that a downhill path joins, one charge's structure is then given the other charge and relaxed. Each method relaxed both states at those spins, and followed each along the line through the minima, with closed shells kept unpolarised. Lower electronic states were searched for at both minima's structures, and not at the other points. The points take a looser SCF tolerance than the default, which moved a test's energy by under 0.2 meV. Where the carrier leaves its orbital on the defect, the difference of the two curves is extended as a straight line. Levels have Kumagai and Oba's correction (Phys. Rev. B 89, 195205), and count from that method's own band edges. The ions beyond the cell are added, as a second vibration that a point charge displaces, to the relaxation energies, Huang–Rhys factors, light, barriers and cross-sections. Cross-sections follow Alkauskas, Yan and Van de Walle (Phys. Rev. B 90, 075202), on each method's anharmonic curves. All take HSE06's electron–phonon coupling with the bands within 26 meV of the edge, uncorrected for the cell's charge, and a point charge's Sommerfeld factor at HSE06's harmonic mean mass. That analysis is by our own code. There is no spin–orbit coupling, dispersion term, vibrational entropy or narrowing of the gap by vibrations.", "lab_check": {"result": "This kind missed most of the marks that were set before it was compared with measurements. Only its levels passed. The figures are HSE06's, mostly for Si, Ge and GaN, and no gate oxide or silicon nitride was checked.", "levels": "Passed in HSE06 and DD-r²SCAN, and missed in the other two. 55 of 57 were found, and missed by 0.13 eV on average (10% of the gap), and by up to 0.67. DD-r²SCAN's missed by 0.13, HISS's by 0.18 and r²SCAN's by 0.28. Differences within a host missed by 0.14 eV, which is 90% of their mean size, though those over 0.2 eV had the right sign in 93% of pairs. The only three in oxides (Ga₂O₃ and ZnO) were all about 0.4 eV too shallow (34 to 71% of their depth). HSE06's gaps of GaN and AlN are 8% too narrow, and the other hybrids' 5 to 16% too wide. Oxides' gaps may be further off.", "relaxation_energies": "Missed. 20 were too large by 0.17 eV on average (53% of the measured mean), as an offset and not a factor, and the other hybrids' were larger still. In GaN about 0.07 eV of that comes from how the measured ones are defined. Changes within a host were good to 28%, and those over 0.1 eV had the right sign in 96% of pairs. Ten phonon energies were 37% too low, largely as they leave out the ions beyond the cell.", "light": "Missed. All 16 energies were too low, by 0.45 eV on average (17%; DD-r²SCAN's missed by 12% and HISS's by 11%) and by up to 1.3 in ZnO, though changes over 0.2 eV within a host all had the right sign. Ten widths in GaN were within 11% on average, but their order was unreliable.", "cross_sections": "Missed badly. 30 of 44 got a value. The 16 that release under three times their relaxation energy were off by a median factor of 10, and by up to 10⁵. The other 14 were off by a median factor of about 6,000, and by up to 10¹⁰ or more, nearly all too low, as were all 7 at attractive centres.", "barriers": "Missed. The cross-sections' own had a value for only 11, which missed by 0.02 eV on average, or as much as their size. Of the 16 classical barriers on the curves, 8 were under 0.1 eV, and the rest were 0.12 to 2.3 eV. So a high barrier or a small cross-section here doesn't show that the real capture is slow."}, "known_error": "A random sample, of 69 levels of 25 defects, was repeated in HSE06 in a cell about twice as large, at one k-point. In gaps over 2 eV the levels moved by 0.3% of the gap on average, the relaxation energies by 1.5% of their mean and the barriers by 5% of theirs. In narrower gaps those were 1.3%, 7% and 27%, the last mostly in a few cases. Cross-sections typically moved under twofold, but at worst by over 10⁵ (in Ge). By the later, fuller set of those repeats, about one in nine distances between the minima, and one in seven Huang–Rhys factors, moved by 10% or more. Searching 26 crossings in all coordinates changed their barriers by about 20% of their mean, and lowered 5 by over 0.1 eV. In a small cell, VASP's HSE06 repeated 172 sums of the two relaxation energies to 0.3% of their mean in the wider gaps, and to 0.5% in the narrower. In one more it ended in another electronic state, and was 55% higher. A barrier that rests on an extended curve is rough. Searching 47 defects again, with three times the random moves, found a state that was over 0.1 eV lower at 5 of their 154 stable charges (3%), all in oxides.", "definitions": "Q is the mass-weighted distance along the straight line from the higher charge's minimum (x = 0) to the lower's (x = 1). A charge's relaxation energy is its energy at the other's structure above its own minimum. Its phonon energy is from the cell's curvature along Q about that minimum, and its Huang–Rhys factor counts the phonons in its relaxation. A barrier on the curves is the least classical energy at which the two states meet, with the carrier at its band's edge. Tunnelling or a crossing off the line can make a real activation energy far lower, and a repulsive centre's field adds to it. Marcus's is (released − λ)²/4λ, for the mean relaxation energy λ, where the two are within twofold. A capture is inverted if it releases more than the final charge's relaxation energy. Light's energies are vertical ones, between the level and that band's edge. They're given where they lie in the gap and both charges keep the carrier on the defect, and don't show that it glows. A width is at half height, for a Gaussian. It takes one vibration along the line for all those in the cell, and so is narrower than they would give wherever soft and stiff ones both take part. A cross-section is for direct capture by many phonons alone, into one final structure, and is the coefficient over √(3kT/m), with the density-of-states mass. It leaves out capture through excited or hydrogen-like states, other vibrations, Auger capture and light, so a real one can be far larger. The carrier is taken to be in its band, though many oxides trap holes by themselves. A host's atom between the sites, with an empty site beside it, has sometimes just swung aside by about 1 Å, with its bonds whole. A small v is a vacancy.", "notes_with_values_in_HSE06_unless_they_name_another_method": ["In this host HSE06 traps a hole with no defect, about 0.51 eV from its band's edge. So a defect binds one only by as much as its level is deeper than that.", "Some of these results are doubtful; see the notes after them."], "band_gap_eV": {"HSE06": 3.68, "DD-r²SCAN": 3.97, "HISS": 4.47, "r²SCAN": 2.52}, "level_above_valence_band_eV": {"HSE06": 0.8, "DD-r²SCAN": 0.99, "HISS": 1.35, "r²SCAN": 0.13}, "distance_between_the_minima_u½Å": {"HSE06": 2.52, "DD-r²SCAN": 2.51, "HISS": 2.58, "r²SCAN": 2.16}, "longest_move_of_an_atom_Å": {"HSE06": 0.2, "DD-r²SCAN": 0.2, "HISS": 0.22, "r²SCAN": 0.16}, "part_of_each_relaxation_energy_from_ions_beyond_the_cell_eV": 0.24, "states": [{"charge": 1, "net_spin_μB": 4, "structure_in_HSE06": "One Cu lies on a 6-fold site of Ti, with 6 O at 1.94 to 2.04 Å.", "relaxation_is_a_rough_one_from_an_extended_curve_in": "HSE06, DD-r²SCAN and r²SCAN", "relaxation_energy_eV": {"HSE06": 1.08, "DD-r²SCAN": 1.12, "HISS": 1.37, "r²SCAN": 0.67}, "phonon_energy_meV": {"HSE06": 35, "DD-r²SCAN": 36, "HISS": 38, "r²SCAN": 31}, "Huang_Rhys_factor": {"HSE06": 26.0, "DD-r²SCAN": 27.0, "HISS": 32.0, "r²SCAN": 16.0}}, {"charge": 0, "net_spin_μB": 3, "structure_in_HSE06": "One Cu lies on a 6-fold site of Ti, with 6 O at 1.92 to 1.99 Å.", "relaxation_energy_eV": {"HSE06": 1.1, "DD-r²SCAN": 1.14, "HISS": 1.19, "r²SCAN": 0.85}, "phonon_energy_meV": {"HSE06": 38, "DD-r²SCAN": 38, "HISS": 40, "r²SCAN": 36}, "Huang_Rhys_factor": {"HSE06": 25.0, "DD-r²SCAN": 26.0, "HISS": 26.0, "r²SCAN": 19.0}}], "electron_capture": {"reaction": "Cu_Ti(+1) + e⁻ → Cu_Ti(0)", "centre": "attractive", "energy_released_eV": {"HSE06": 2.88, "DD-r²SCAN": 2.98, "HISS": 3.11, "r²SCAN": 2.39}, "barrier_rests_on_an_extended_curve_in": "HSE06, DD-r²SCAN, HISS and r²SCAN", "Marcus's_barrier_eV": {"HSE06": 0.73, "DD-r²SCAN": 0.76, "HISS": 0.65, "r²SCAN": 0.87}, "emitted_light_eV": {"HSE06": 1.77, "DD-r²SCAN": 1.84, "HISS": 1.92, "r²SCAN": 1.54}, "its_width_at_0_K_eV": {"HSE06": 0.51, "DD-r²SCAN": 0.52, "HISS": 0.5, "r²SCAN": 0.46}, "doubts_on_the_cross_section": "An attractive centre often captures much faster through its hydrogen-like states.", "direct_multiphonon_cross_section_at_300_K_cm²": {"HSE06": 4.2e-24, "DD-r²SCAN": 2.2e-24, "HISS": "under 1e-24", "r²SCAN": 5.6e-23}, "in_HSE06": {"coupling_eV_per_u½Å": 0.0072, "coupling_taken_at": "Cu_Ti(+1)", "Sommerfeld_factor_at_300_K": 2.9, "coefficient_at_300_K_cm³_per_s": 5.3e-17, "cross_section_cm²": {"150 K": 1e-24, "450 K": 2.8e-23}, "its_activation_energy_near_300_K_eV": 0.1}}, "hole_capture": {"reaction": "Cu_Ti(0) + h⁺ → Cu_Ti(+1)", "centre": "neutral", "energy_released_eV": {"HSE06": 0.8, "DD-r²SCAN": 0.99, "HISS": 1.35, "r²SCAN": 0.13}, "barrier_rests_on_an_extended_curve_in": "HSE06, DD-r²SCAN and r²SCAN", "barrier_on_the_curves_eV": {"HSE06": 0.02, "DD-r²SCAN": 0.0, "HISS": 0.0}, "Marcus's_barrier_eV": {"HSE06": 0.02, "DD-r²SCAN": 0.0, "HISS": 0.0, "r²SCAN": 0.13}, "absorbed_light_that_frees_the_carrier_eV": {"HSE06": 1.9, "DD-r²SCAN": 2.13, "HISS": 2.55, "r²SCAN": 0.98}, "direct_multiphonon_cross_section_at_300_K_cm²": {"HSE06": 4.4e-15, "DD-r²SCAN": 7.6e-15, "HISS": 8.5e-15, "r²SCAN": 9.6e-17}, "its_range_among_the_hybrids_in_decades": 0.3, "in_HSE06": {"coupling_eV_per_u½Å": 0.022, "coupling_taken_at": "Cu_Ti(+1)", "Sommerfeld_factor_at_300_K": 1.0, "coefficient_at_300_K_cm³_per_s": 4.2e-08, "cross_section_cm²": {"150 K": 6.2e-15, "450 K": 3.5e-15}, "its_activation_energy_near_300_K_eV": -0.01}}, "agreement_between_methods": {"the_level_lies": {"in the gap's lower half": "HSE06, DD-r²SCAN, HISS and r²SCAN"}, "the_lower_barrier_on_the_curves_is": {"the hole's": "HSE06, DD-r²SCAN, HISS and r²SCAN"}, "the_electron's_capture_is": {"inverted": "HSE06, DD-r²SCAN, HISS and r²SCAN"}, "the_hole's_capture_is": {"not inverted": "HSE06, DD-r²SCAN, HISS and r²SCAN"}, "range_of_λ_among_the_hybrids_as_percent_of_its_mean": 16}, "atoms_in_HSE06": {"orbital_that_takes_the_carrier": "By Löwdin's projections at x = 0.5 and one k-point, which can make like atoms differ, it has 69% on O6 (mostly p), 5% on O10 (mostly p) and 5% on O9 (mostly p), and 2% on the half of the atoms that is furthest from the defect.", "bonds_and_near_distances_that_change_most_Å_from_+1_to_0": ["Ti1–O6 2.147 → 1.949", "O6–Ti2 2.080 → 1.897", "Ti1–O11 1.809 → 1.953", "Ti2–O12 1.838 → 1.965", "Ti4–O14 1.882 → 1.952", "O11–Ti3 2.056 → 1.989"], "columns": "atom | place at x = 0, in Å from the defect's middle | move to x = 1, in Å | moments at x = 0 and 1, in μB | Bader charges likewise", "nearest_atoms": ["Cu1 | 0.00 0.00 0.00 | 0.00 0.01 0.00 | 1.13 1.13 | 1.57 1.59", "O1 | 0.00 -1.88 -0.49 | 0.00 0.02 0.04 | 0.12 0.11 | -1.15 -1.15", "O2 | 1.91 0.08 0.38 | 0.01 0.00 0.01 | 0.15 0.14 | -1.15 -1.15", "O3 | -1.91 0.09 0.38 | 0.00 0.00 0.02 | 0.14 0.13 | -1.15 -1.15", "O5 | 0.00 1.95 -0.28 | 0.00 -0.02 0.04 | 0.95 0.94 | -0.70 -0.70", "O6 | 0.00 0.12 -2.04 | 0.00 -0.01 0.05 | 0.94 0.15 | -0.70 -1.15", "Ti1 | -0.01 -2.00 -2.41 | 0.00 0.20 0.03 | 0.00 0.00 | 2.43 2.45", "Ti2 | -0.01 2.13 -2.55 | 0.01 -0.20 0.04 | 0.00 0.01 | 2.41 2.43", "Ti3 | 0.01 -3.72 0.02 | 0.00 0.03 -0.04 | 0.01 0.02 | 2.45 2.45", "O7 | 1.87 -1.78 -2.82 | 0.02 -0.04 -0.01 | 0.03 0.00 | -1.22 -1.23", "O8 | -1.87 -1.78 -2.82 | -0.02 -0.04 -0.01 | 0.03 0.00 | -1.22 -1.23", "O9 | 1.87 1.90 -2.80 | 0.03 0.07 -0.03 | 0.05 0.00 | -1.22 -1.23", "O10 | -1.88 1.90 -2.80 | -0.03 0.07 -0.03 | 0.05 0.00 | -1.22 -1.23", "O11 | 0.00 -3.77 -2.03 | 0.00 0.05 0.03 | 0.01 0.01 | -1.20 -1.22", "O12 | -0.01 3.87 -1.95 | 0.00 -0.06 0.03 | 0.01 0.01 | -1.22 -1.23", "O13 | -0.01 2.06 -4.40 | 0.00 -0.12 0.03 | 0.00 0.00 | -1.20 -1.21", "Ti4 | 0.00 -5.68 -2.43 | 0.00 0.09 0.02 | 0.00 0.00 | 2.46 2.45", "O14 | -0.01 -7.51 -2.00 | 0.00 0.02 0.01 | 0.00 0.00 | -1.22 -1.23"]}, "curves_in_HSE06": {"columns": "x | Q in u½Å | the cell's energy in eV above its own minimum, of Cu_Ti(+1) | of Cu_Ti(0). Brackets mark a point that the curve leaves out, as one charge's electrons are changing their state there or before it, and a dash one that wasn't obtained.", "points": ["-1.57 | -3.96 | 2.621 | –", "-1.18 | -2.97 | 1.416 | –", "-0.79 | -1.98 | 0.611 | (2.044)", "-0.39 | -0.99 | 0.148 | 1.570", "0.00 | 0.00 | 0.000 | 0.861", "0.25 | 0.63 | 0.057 | 0.509", "0.50 | 1.26 | 0.223 | 0.239", "0.75 | 1.89 | 0.482 | 0.063", "1.00 | 2.52 | (0.778) | 0.000", "1.38 | 3.47 | (0.992) | 0.167", "1.71 | 4.29 | – | 0.629", "2.02 | 5.09 | – | 1.429", "2.34 | 5.88 | – | 2.632"]}, "host_crystal": {"primitive_cell_Å": ["-3.7775 0.0000 0.0000", "0.0000 -3.7775 0.0000", "1.8888 1.8888 4.7904"], "supercell_matrix": [[2, -1, 2], [1, -2, -2], [4, 1, 1]], "nearest_image_Å": 12.8, "means_over_directions_in_r²SCAN": {"optical_permittivity": 6.02, "static_permittivity": 47.8, "mean_longitudinal_optical_phonon_meV": 100}, "masses_of_one_band_and_valley_in_HSE06": {"electron": {"density_of_states": 0.86, "harmonic_mean": 0.61}, "hole": {"density_of_states": 1.5, "harmonic_mean": 1.4}}}, "notes_on_the_results": {"notes_with_values_in_HSE06_unless_they_name_another_method": ["The search for starts, in HSE06 or r²SCAN, met a state well under its own lowest Cu_Ti(+1), at this charge or another, in which the host had rearranged further or another defect had formed. That state wasn't taken as a start.", "The search for starts, in HSE06 or r²SCAN, met a state well under its own lowest Cu_Ti(0), at this charge or another, in which the host had rearranged further or another defect had formed. That state wasn't taken as a start.", "In HISS a second electron changes its orbital between the two states, so a real capture probably passes through an excited state.", "With no defect, this host traps two holes in HSE06 as an O–O bond, and this level is little deeper than that, if at all. "]}, "run_times": ["HSE06 relaxation and search for lower electronic states in our DFT code, 3 runs (162 atoms): 38 to 48 s each on one H100.", "HSE06 in our DFT code: both charges' relaxations, the points of both curves, and the searches for lower electronic states (162 atoms): 306 s on one H100.", "HSE06 relaxation of the perfect supercell, and band edges in the primitive cell, in our DFT code (162 atoms): 15 s on one H100.", "HSE06 electron–phonon couplings with the band edges in our DFT code (162 atoms): 237 s on one H100.", "DD-r²SCAN in our DFT code: both charges' relaxations, the points of both curves, and the searches for lower electronic states (162 atoms): 341 s on one H100.", "DD-r²SCAN relaxation of the perfect supercell, and band edges in the primitive cell, in our DFT code (162 atoms): 18 s on one H100.", "HISS in our DFT code: both charges' relaxations, the points of both curves, and the searches for lower electronic states (162 atoms): 389 s on one H100.", "HISS relaxation of the perfect supercell, and band edges in the primitive cell, in our DFT code (162 atoms): 43 s on one H100.", "r²SCAN in our DFT code: both charges' relaxations, the points of both curves, and the searches for lower electronic states (162 atoms): 1,628 s on 32 vCPUs (AMD EPYC 9755).", "r²SCAN relaxation of the perfect supercell, and band edges in the primitive cell, in our DFT code (162 atoms): 27 s on 32 vCPUs (AMD EPYC 9755)."]}